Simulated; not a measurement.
{"formula": "K2ZnSb(SH)S3", "space_group": "P-1", "property": "point defect", "of": {"defect": "Br on S's site", "site": ["S", "2i", 0.0062, 0.8049, 0.2948]}, "method": {"name": "HSE06 supercell at one k-point, with the atoms held where r²SCAN left them after a search in PBEsol, and corrected for its size", "program": "VASP 6.6.1, with our DFT code for the band gap and the permittivities, and pydefect 0.10.1 for the correction"}, "notes": ["Only the nearest neighbours are listed, so longer bonds may be left out.", "The remaining notes are on the crystal's structure and ground state.", "The gap in r²SCAN is typically 20 to 30% too narrow, by our tests."], "caution": "Some of these results are doubtful; see the notes after them.", "values": {"host_band_gap_eV": 3.69, "stable_charges": [1, 0, -1], "transition_levels": [{"charges": "+1/0", "above_valence_band_eV": 2.09, "below_conduction_band_eV": 1.6}, {"charges": "0/-1", "above_valence_band_eV": 2.33, "below_conduction_band_eV": 1.36}]}, "structure": {"cell": {"a": 7.101, "b": 7.383, "c": 8.703, "alpha": 78.2, "beta": 89.04, "gamma": 86.51}, "sites": [["K", "2i", 0.205, 0.154, 0.0563], ["K", "2i", 0.268, 0.8866, 0.5828], ["Zn", "2i", 0.2617, 0.6241, 0.2147], ["Sb", "2i", 0.2523, 0.395, 0.6188], ["H", "2i", 0.4009, 0.6319, 0.9069], ["S", "2i", 0.0062, 0.8049, 0.2948], ["S", "2i", 0.2192, 0.6129, 0.9501], ["S", "2i", 0.3041, 0.3216, 0.3589], ["S", "2i", 0.4956, 0.1804, 0.7573]], "relaxed_in": "r²SCAN", "starting_structure": "a calculated one from the Open Quantum Materials Database"}, "ground_state": {"method": "r²SCAN", "program": "our DFT code", "energy_above_hull_meV_per_atom": 0, "magnetic_order": "none"}, "notes_on_the_results": {"notes": ["Charges from +3 to −1 were calculated, in a supercell of 54 atoms whose images lie 10.6 Å apart. There, at one mean-value k-point, away from Γ, VASP relaxed 19 defect structures with PBEsol, and then, with r²SCAN, the best at each charge that the defect held. A relaxation stops, often at its first step in the second functional, once it is predicted to gain under 4 meV more in the first or 8 meV in the second, and that gain is counted. One that runs out of steps may have up to 50 meV left. The size correction (after Kumagai and Oba) uses a static permittivity of 6.4 to 9.7 by axis. Of three sites it is on the one that is lowest at a charge of +1, by 0.05 and 0.06 eV in PBEsol. Its other charges were started only there, and on another site its levels may differ. Of the four sites that S has, only three were calculated.", "VASP then ran HSE06 on three of the defect's structures and on the perfect cell, with the atoms held. Those are the states that were stable in r²SCAN or might become so, and the hybrid hasn't tested any other charge. The valence-band top is the perfect cell's highest level, moved by r²SCAN's step from its k-point to the true top, and the gap of 3.7 eV is HSE06's by our DFT code. These values leave out spin–orbit coupling, which narrows the ground state's gap by 0.03 eV.", "As the Fermi level rises through the gap, the defect's charge goes from +1 to 0, then −1. (+1/0) lies 2.09 eV above the valence-band top and 1.60 eV below the conduction-band bottom. (0/−1) lies 2.33 eV above the valence-band top and 1.36 eV below the conduction-band bottom.", "Counting from the valence-band top, the study from r²SCAN's energies, in the same gap, has (+1/0) at 1.99 eV; (0/−1) at 2.34 eV.", "At a charge of +1, it has 1 Zn at 2.65 Å and 1 Sb at 3.02 Å, where S had 1 Zn at 2.37 Å and 1 Sb at 2.44 Å. At a charge of 0, with one unpaired electron and 58% of the atoms' spin on one Sb, it has 1 Zn at 2.56 Å, where S had 1 Zn at 2.37 Å and 1 Sb at 2.44 Å (of which 1 Sb is now 3.37 Å away), and one Sb atom has moved 0.8 Å away from the defect's site. At a charge of −1, it has 1 Zn at 2.52 Å, where S had 1 Zn at 2.37 Å and 1 Sb at 2.44 Å (of which 1 Sb is now 3.65 Å away), and one Sb atom has moved 1.1 Å away from the defect's site.", "HSE06 often makes so wide a gap too narrow, by a few tenths of an eV or, in the widest, by over 2 eV, so levels may lie further from one edge or both than is given, and one just inside the true gap may be missed."], "on_the_method": {"known_error": "Twenty donors' levels were 0.13 eV from measured ones on average, but the eight deeper than 0.1 eV were 0.3 off and the worst 1.2."}}, "run_times": {"this_property": ["Our DFT code, r²SCAN single point (18 atoms, 24 k-points): 14 s on 4 vCPUs (AMD EPYC).", "Our DFT code, HSE06 single point with band energies (18 atoms, 18 k-points, bands at 5 k-points): 3.5 min on 16 vCPUs (AMD EPYC).", "Our DFT code, r²SCAN single point with band energies (18 atoms, 48 k-points, bands at 4 k-points): 6 s on 16 vCPUs (AMD EPYC).", "Our DFT code, r²SCAN DFPT Γ-point phonons, permittivity and Born charges with their ground state (18 atoms, 24 k-points, further k-points of its own for the field's response): 75 s on 16 vCPUs (AMD EPYC).", "pydefect, finite-size charge corrections, 20 runs: 2 to 4 s each on 4 vCPUs, summing to 49 s.", "Its runs, timed or not, include those on the perfect crystal, and the semilocal search for the defect's structures."]}}